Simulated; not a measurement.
{"formula": "Ni3Ti2Te3O16", "space_group": "Cm", "property": "band gap and magnetic moments under pressure", "method": {"name": "r²SCAN+U (U = 2.4 eV on Ni and 1.4 eV on Ti), from cells of slightly less and more volume with the shape and atoms relaxed, at 0 K", "program": "dft", "known_error": "In our tests of r²SCAN on nine mostly stiff crystals without moments, the gap's dE/d ln V was on average 1.0 eV from the measured one and its dE/dP 7 meV per GPa, though a soft crystal's error per GPa can be many times that, and those tests say nothing of a magnet's slopes."}, "notes": ["The slopes leave out spin–orbit coupling, which can change them.", "The remaining notes are on the crystal's structure and ground state.", "In our tests on oxides of divalent Mn or Ni, the gap in r²SCAN with a U was mostly too narrow, by up to 1.8 eV.", "r²SCAN+U can choose the wrong magnetic order, or give one to a crystal that really has none."], "values": {"gap_slope_with_pressure_meV_per_GPa": -20.2, "gap_slope_with_log_volume_eV": 1.74, "least_direct_gap_slope_with_log_volume_eV": 1.75, "log_moment_slope_with_log_volume": -0.01, "hydrostatic_bulk_modulus_GPa": 86.3}, "structure": {"cell": {"a": 10.481, "b": 5.988, "c": 9.229, "beta": 91.16}, "sites": [["Ni", "2a", 0, 0, 0], ["Ni", "4b", 0.0999, 0.2491, 0.4947], ["Ti", "2a", 0.5409, 0, 0.7505], ["Ti", "2a", 0.8595, 0, 0.3032], ["Te", "2a", 0.3516, 0, 0.5043], ["Te", "4b", 0.2515, 0.2508, 0.0075], ["O", "2a", 0.0107, 0, 0.378], ["O", "2a", 0.1744, 0, 0.1156], ["O", "2a", 0.1936, 0, 0.5981], ["O", "2a", 0.327, 0, 0.9001], ["O", "2a", 0.5023, 0, 0.3935], ["O", "2a", 0.6657, 0, 0.6345], ["O", "2a", 0.6854, 0, 0.1275], ["O", "2a", 0.8232, 0, 0.8901], ["O", "4b", 0.0978, 0.2525, 0.8973], ["O", "4b", 0.277, 0.25, 0.3899], ["O", "4b", 0.3996, 0.2776, 0.1243], ["O", "4b", 0.4394, 0.2105, 0.6364]], "relaxed_in": "r²SCAN+U (U = 2.4 eV on Ni and 1.4 eV on Ti)", "starting_structure": "a calculated one from the Alexandria database"}, "ground_state": {"method": "r²SCAN+U", "program": "dft", "energy_above_hull_meV_per_atom": 141, "band_gap_eV": 1.14, "band_gap_with_spin_orbit_eV": 1.14, "magnetic_order": "antiferromagnetic"}, "notes_on_the_results": {"notes": ["With 2% less and more volume (steps of 0.02 in ln V), and the shape and atoms relaxed, in the same magnetic order, the pressure changes by +1.83 and −1.62 GPa, which is a bulk modulus of 86.3 GPa. Each 1% of volume changes a by 0.28%, b by 0.13% and c by 0.60%, and the angles too.", "The r²SCAN+U gap changes by −32 meV when squeezed and by +38 meV when stretched, so dE/d ln V is 1.74 eV and dE/dP is −20.2 meV per GPa.", "The least direct gap changes by −32 meV when squeezed and by +38 meV when stretched, so its dE/d ln V is 1.75 eV and its dE/dP is −20.2 meV per GPa.", "The integral of the spin density's size, which is 0.26 μB per atom, changes by +0.03% when squeezed and by −0.03% when stretched, so d ln m/d ln V is −0.01."]}, "run_times": {"this_property": ["r²SCAN+U relaxation in a fixed cell, 7 runs (48 atoms, 72 k-points, spin-polarised): from 2.0 min (6 steps) to 5.9 min (7 steps) on 16 vCPUs, summing to 26 min.", "r²SCAN+U single point with band energies, 3 runs (48 atoms, 72 k-points, spin-polarised): from 74 s (bands at 36 k-points) to 1.9 min (bands at 46 k-points) on 16 vCPUs (AMD EPYC), summing to 4.6 min.", "Together these used 8.2 vCPU-hours."]}}